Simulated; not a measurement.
{"formula": "SrCa2F7", "space_group": "C2/m", "property": "band gap and magnetic moments under pressure", "method": {"name": "r²SCAN, from cells of slightly less and more volume with the shape and atoms relaxed, at 0 K", "program": "dft", "known_error": "In our tests of r²SCAN on nine mostly stiff crystals without moments, the gap's dE/d ln V was on average 1.0 eV from the measured one and its dE/dP 7 meV per GPa, though a soft crystal's error per GPa can be many times that, and those tests say nothing of a magnet's slopes."}, "notes": ["The remaining notes are on the crystal's structure and ground state.", "Where the moments lie on non-metals, the gap in r²SCAN can be far narrower than a hybrid functional's.", "r²SCAN can choose the wrong magnetic order, or give one to a crystal that really has none."], "caution": "The crystal's structure or ground state is in some doubt; see the notes after the results.", "values": {"gap_slope_with_pressure_meV_per_GPa": 37.0, "gap_slope_with_log_volume_eV": -2.64, "least_direct_gap_slope_with_log_volume_eV": -2.64, "log_moment_slope_with_log_volume": 0.01, "hydrostatic_bulk_modulus_GPa": 71.2}, "structure": {"cell": {"a": 6.816, "b": 3.944, "c": 10.935, "beta": 93.51}, "sites": [["Sr", "2a", 0, 0, 0], ["Ca", "4i", 0.3635, 0, 0.2996], ["F", "2d", 0, 0.5, 0.5], ["F", "4i", 0.022, 0, 0.2304], ["F", "4i", 0.2908, 0, 0.6395], ["F", "4i", 0.3418, 0, 0.084]], "relaxed_in": "r²SCAN", "starting_structure": "a calculated one from the Alexandria database"}, "ground_state": {"method": "r²SCAN", "program": "dft", "energy_above_hull_meV_per_atom": 70, "band_gap_eV": 1.69, "magnetic_order": "antiferromagnetic", "kind_of_order_is_decided_in_this_method": false}, "notes_on_the_results": {"notes": ["With 2% less and more volume (steps of 0.02 in ln V), and the shape and atoms relaxed, in the same magnetic order, the pressure changes by +1.49 and −1.36 GPa, which is a bulk modulus of 71.2 GPa. Each 1% of volume changes a by 0.29%, b by 0.36% and c by 0.34%, and the angles too.", "The r²SCAN gap changes by +54 meV when squeezed and by −52 meV when stretched, so dE/d ln V is −2.64 eV and dE/dP is 37.0 meV per GPa.", "The gap stays direct, so the least direct gap has nearly the same slope.", "The integral of the spin density's size, which is 0.11 μB per atom, changes by −0.03% when squeezed and by +0.02% when stretched, so d ln m/d ln V is 0.01.", "The remaining notes are on the crystal's structure and ground state.", "The crystal's relaxation began in space group R-3m with 10 atoms in the primitive cell, and didn't keep that symmetry.", "The magnetic order is undecided, since the lowest states are too close to rank with confidence.", "The gap depends on the order: in r²SCAN and on the same k-points, another state, with a net moment of 1.0 μB per formula unit, has a gap that is 0.16 eV narrower.", "Against the structure on which the magnetic orders were first compared, the lowest one's relaxation strains the crystal by up to 8.3% and shifts atoms by up to 0.55 Å."]}, "run_times": {"this_property": ["r²SCAN relaxation in a fixed cell, 7 runs (20 atoms, 144 k-points, spin-polarised): from 22 s (1 step) to 43 s (5 steps) on 16 vCPUs (Intel Xeon), summing to 3.7 min.", "r²SCAN single point with band energies, 3 runs (20 atoms, 144 k-points, bands at 46 k-points, spin-polarised): 24 to 29 s each on 16 vCPUs (Intel Xeon), summing to 80 s.", "Together these used 80 vCPU-minutes."]}}